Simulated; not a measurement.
{"formula": "Tl2AuBr4", "space_group": "P4/mmm", "property": "effective masses", "method": {"name": "r²SCAN+rVV10 without spin–orbit coupling or phonons, as the bare bands' conductivity masses, averaged over each edge's carriers at 300 K", "program": "The DFT code and BoltzTraP2 26.3.1", "known_error": "We have no test on magnets, whose masses depend strongly on the functional."}, "notes": ["A carrier's mass is the harmonic mean over directions.", "The distance to the next band is the least at one k-point, among the states within 0.1 eV of the edge.", "The moments are held in their order, which a real crystal may have lost at 300 K. Another order, even of nearly the same energy, can halve or double a heavy mass.", "Values are capped at 50 mₑ. A heavier mass is only rough, and the interpolation's noise can make it far too light.", "The remaining notes are on the crystal's structure and ground state.", "Without a U, the gap in r²SCAN+rVV10 of a compound with moments on an open d shell can be several times too narrow.", "r²SCAN+rVV10 can choose the wrong magnetic order, or give one to a crystal that really has none."], "caution": "Some of these results are doubtful; see the notes after them.", "values": {"electron_mass_mₑ": 1.9, "electron_masses_by_direction_mₑ": {"in the ab plane": 1.3, "along c": "over 50"}, "electron_density_of_states_mass_mₑ": 8.0, "effective_density_of_conduction_states_at_300_K_per_cm3": 5.7e+20, "distance_to_the_next_conduction_band_of_its_spin_eV": 1.93, "hole_mass_mₑ": 2.2, "hole_masses_by_direction_mₑ": {"in the ab plane": 1.5, "along c": "over 50"}, "hole_density_of_states_mass_mₑ": 6.7, "effective_density_of_valence_states_at_300_K_per_cm3": 4.4e+20, "distance_to_the_next_valence_band_of_its_spin_eV": 0.56}, "structure": {"cell": {"a": 7.497, "c": 4.186}, "sites": [["Tl", "2e", 0, 0.5, 0.5], ["Au", "1a", 0, 0, 0], ["Br", "4j", 0.2424, 0.2424, 0]], "relaxed_in": "r²SCAN+rVV10", "starting_structure": "a calculated one from the Alexandria database"}, "ground_state": {"method": "r²SCAN+rVV10", "program": "dft", "energy_above_hull_meV_per_atom": 45, "magnetic_order": "antiferromagnetic"}, "notes_on_the_results": {"notes": ["Electrons: 1.28 mₑ in the ab plane and 170 along c, with a harmonic mean of 1.91. Their density-of-states mass, with all bands and valleys, is 8.00 mₑ. At the edge's own wavevector, the next band of its spin lies 2.59 eV higher. Among the states within 0.1 eV of the edge, that vertical distance falls to about 1.93 eV.", "Holes: 1.47 mₑ in the ab plane and 130 along c, with a harmonic mean of 2.19. Their density-of-states mass, with all bands and valleys, is 6.71 mₑ. At the edge's own wavevector, the next band of its spin lies 1.14 eV lower. Among the states within 0.1 eV of the edge, that vertical distance falls to about 0.56 eV.", "The gap of these bands, 0.53 eV, is well under HSE06's, 1.32, so their edges may be other states than the real ones, or have other shapes.", "The magnetic cell is twice as large as the crystal's primitive cell. That folds the bands, so the next band can be the same one, brought from another wavevector."]}, "run_times": {"this_property": ["r²SCAN+rVV10 single point with band energies, 5 runs (14 atoms, 96 k-points, spin-polarised): from 13 s (bands at 18 k-points) to 64 s (bands at 320 k-points) on 16 vCPUs, summing to 3.9 min.", "BoltzTraP2, band interpolation and Boltzmann transport (14 atoms, 6 bands, 355 irreducible k-points): 3 s on 4 vCPUs (AMD EPYC).", "Together these used 62 vCPU-minutes."]}}